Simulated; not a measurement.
{"formula": "MnFeCoAl", "space_group": "F-43m", "property": "plasma frequency and Fermi velocity", "method": {"name": "r²SCAN", "program": "The DFT code and BoltzTraP2 26.3.1", "known_error": "In our tests on 28 metals, its plasma frequencies missed the measured ones by 13% in the median and were mostly too high, most of all in the magnets Fe and FeSn, at 1.7 and 2.6 times the measured."}, "notes": ["BoltzTraP2 interpolated the bands from 145 irreducible k-points. The sums over the Fermi surface are at 300 K, without spin–orbit coupling. The plasma frequency is Drude's, unscreened. All electrons are taken to have one mean free path λ, which isn't calculated. Correlations that make electrons heavier are left out.", "These are the figures of the magnetic order that is given, and can change much with that order.", "The remaining notes are on the crystal's structure and ground state.", "r²SCAN puts the magnetic metals Cr, Fe and Co too low in energy beside many of their compounds, so one that has been made can seem unstable, most of all where that element is among its competing phases.", "r²SCAN can give a metal moments that are too large, or that the real one lacks, and can choose the wrong order."], "structure": {"cell": {"a": 5.758}, "sites": [["Mn", "4a", 0, 0, 0], ["Fe", "4c", 0.25, 0.25, 0.25], ["Co", "4d", 0.75, 0.75, 0.75], ["Al", "4b", 0.5, 0.5, 0.5]], "relaxed_in": "r²SCAN", "starting_structure": "a calculated one from the Materials Project"}, "values": {"plasma_frequency_eV": 3.31, "rms_fermi_velocity_1e5_m_per_s": 2.91, "resistivity_times_mean_free_path_1e-16_ohm_m2": 14.2, "spin_polarisation_of_current_percent": 97}, "ground_state": {"method": "r²SCAN", "program": "dft", "energy_above_hull_meV_per_atom": 135, "magnetic_order": "ferrimagnetic"}, "notes_on_the_results": {"notes": ["The mean plasma frequency is 3.28 eV for the majority spin and 0.41 eV for the minority spin, which add in squares. In these sums the two spins have 0.56 and 0.03 states per eV and atom, with root-mean-square velocities of 2.96 and 1.62 × 10⁵ m/s. With one relaxation time, the current's spin polarisation is 97%, in favour of the majority spin."]}, "run_times": {"this_property": ["r²SCAN single point with band energies, 3 runs (4 atoms, 16×16×16 k-mesh, spin-polarised): from 13 s (bands at 145 k-points) to 24 s (bands at 320 k-points) on 4 vCPUs (AMD EPYC), summing to 58 s.", "BoltzTraP2, band interpolation and Boltzmann transport, 2 runs (4 atoms, 8 bands): 5 s (72 irreducible k-points) and 6 s (145 irreducible k-points) on 4 vCPUs (AMD EPYC).", "Together these used 4.6 vCPU-minutes."]}}